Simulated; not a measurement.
{"material": "amorphous Si₅₀B₂₅Li₂₅ oxide", "nominal_atomic_percent": {"B": 10.0, "Li": 10.0, "O": 60.0, "Si": 20.0}, "how_its_cells_were_made": "The learned potential PET-MAD-S 1.6 cooled 6 melts of about 100 atoms (starting temperature 3900 to 4300 K) at 110 to 120 K/ps, with its pressure corrected to DFT's, to 45% of their starting temperature, and then to 300 K in a few ps. VASP, in r²SCAN+rVV10 without spin, then relaxed each glass's atoms and volume at 0 K. Springs kept the hot anions from pairing. So fast a quench leaves more disorder than a real glass has, and the composition may really crystallise or unmix.", "cell": "Number 3 of 6. One cell's values scatter about the glass's.", "atoms_in_the_cell": {"B": 10, "Li": 10, "O": 60, "Si": 20}, "structure": {"method": "A learned potential's quench, last relaxed in r²SCAN+rVV10 by our DFT code.", "cubic_cell_side_angstrom": 10.455, "positions_angstrom": {"B": [[7.37, 4.05, 6.15], [4.27, 0.77, 5.22], [6.15, 10.31, 1.6], [5.76, 7.74, 4.9], [8.13, 7.81, 3.78], [6.91, 8.04, 0.97], [1.33, 9.25, 4.56], [0.08, 5.19, 8.99], [1.56, 4.86, 6.85], [4.66, 9.12, 6.76]], "Li": [[8.04, 6.44, 9.98], [2.07, 0.85, 0.34], [4.95, 7.55, 8.76], [1.99, 5.62, 1.92], [10.2, 8.75, 0.57], [7.27, 7.43, 7.08], [9.48, 6.2, 5.66], [3.09, 5.3, 9.58], [2.42, 8.33, 9.59], [9.59, 6.71, 1.94]], "O": [[1.52, 3.46, 3.99], [9.67, 0.66, 2.42], [5.81, 8.47, 6.05], [2.12, 4.49, 0.5], [4.79, 6.84, 4.62], [8.22, 7.82, 0.87], [6.0, 7.01, 1.21], [1.72, 9.48, 0.58], [6.79, 0.9, 6.89], [10.2, 4.2, 9.87], [7.35, 4.53, 10.06], [3.86, 1.96, 7.93], [1.63, 0.93, 7.13], [2.19, 3.55, 6.77], [5.97, 3.22, 1.48], [5.05, 0.66, 1.62], [1.86, 8.14, 5.18], [8.93, 8.87, 3.49], [7.17, 0.15, 2.43], [6.02, 1.52, 9.26], [3.91, 2.29, 0.09], [5.51, 1.05, 4.64], [10.3, 2.2, 5.64], [6.21, 9.25, 0.77], [9.6, 0.45, 7.45], [3.71, 8.08, 7.18], [8.37, 2.45, 0.94], [2.46, 5.88, 6.4], [8.18, 0.65, 4.7], [4.02, 10.13, 5.95], [7.15, 2.97, 5.34], [1.23, 5.11, 8.28], [6.37, 5.02, 3.6], [9.9, 8.83, 9.1], [0.33, 4.82, 6.0], [9.37, 4.02, 3.96], [4.01, 4.28, 4.47], [3.56, 2.6, 2.58], [5.02, 4.1, 8.99], [8.74, 6.57, 3.73], [1.26, 7.79, 7.76], [0.98, 7.31, 1.8], [7.14, 3.98, 7.49], [6.48, 6.4, 8.5], [1.63, 2.45, 9.19], [1.62, 9.49, 3.26], [9.14, 7.65, 6.76], [3.26, 1.68, 4.98], [9.75, 6.31, 8.95], [6.81, 7.95, 4.02], [0.63, 2.31, 1.04], [3.77, 6.94, 10.2], [7.83, 5.18, 5.54], [8.15, 4.82, 2.04], [5.19, 9.61, 8.07], [3.58, 8.22, 2.02], [7.63, 9.97, 8.9], [9.67, 0.59, 10.2], [4.08, 5.74, 2.28], [0.46, 10.08, 5.23]], "Si": [[2.29, 2.28, 7.71], [0.17, 3.61, 4.9], [1.11, 3.44, 10.4], [7.45, 3.77, 1.05], [6.48, 4.82, 8.71], [4.7, 2.22, 1.53], [4.73, 2.49, 9.16], [9.2, 10.27, 8.87], [8.5, 10.42, 3.28], [2.35, 7.47, 6.56], [6.9, 1.38, 5.38], [8.03, 5.02, 3.75], [1.97, 8.6, 1.92], [3.09, 3.01, 4.07], [0.25, 0.79, 6.31], [4.84, 5.46, 3.72], [10.11, 7.64, 8.0], [6.35, 0.26, 8.27], [9.66, 1.54, 1.06], [4.36, 7.02, 1.24]]}}, "density": {"method": "The volume that VASP's r²SCAN+rVV10 gave after the learned potential's quench.", "known_error": "It was 4% from the measured density (root mean square) in 45 oxide glasses and dense films.", "g_per_cm3": 2.47}, "thermal_conductivity": {"method": "Calculated by the harmonic theory of Allen and Feldman, in r²SCAN+rVV10 without spin, by our plane-wave PAW DFT code. That relaxed the cell's atoms again at its volume, to 0.003 eV/Å, and found its force constants by perturbation theory, at 500 eV and Γ. They were interpolated to 4×4×4 wavevectors, with the long-ranged forces of the Born charges. A mode's diffusivity sums its couplings to the others by the heat flux, and we gave that sum's delta function a Gaussian's standard deviation of 1.6 meV, which is four spacings of the lower half of the modes. The modes have Bose–Einstein statistics, and the structure is frozen at every temperature. Anharmonicity, the long free paths of sound waves, any electrons' heat and a film's interfaces are left out.", "known_error": "It usually reads low, and it failed its check on films. For about 55 bulk oxide glasses at room temperature, it gave a median 0.8 of the measured value, and 0.65 to 1.1 for eight in ten. About a quarter of those were measured as diffusivities, which we multiplied by our own heat capacities. For 19 oxide and nitride films the median was 0.8 too, but that range was 0.5 to 1.6, and it predicted the changes between one laboratory's films no better than assuming none. In–Zn and In–Ga–Zn oxides read 0.45 to 0.75, and no oxide of Hf or Zr could be checked. Other temperatures are nearly unchecked, and the cold values can be much lower still, as Si₃N₄'s was at 100 K.", "at_300_k_w_per_m_k": 1.0, "along_x_y_and_z_at_300_k_w_per_m_k": [0.927, 1.08, 1.0], "by_temperature_w_per_m_k": {"100 K": 0.475, "150 K": 0.678, "200 K": 0.822, "250 K": 0.927, "300 K": 1.0, "400 K": 1.11, "500 K": 1.18, "600 K": 1.22}}, "dielectric_response": {"method": "Perturbation theory in r²SCAN+rVV10 by our DFT code, on a shifted 2×2×2 mesh, with the ions' part from the harmonic modes at Γ. One soft mode can dominate that part in a cell.", "known_error": "These weren't themselves checked against measurements. In 356 oxide cells both constants were a median 2% above those of a method in VASP, whose static constant erred by about 25% against measured oxides. That one was 1.6 to 1.8 times too high for five of nine films with much La or Zr, and only 0.4 to 0.6 of the four highest measured constants, those of Nb₂O₅, SrTa₂O₆, LaLuO₃ and a bismuth borate.", "electronic_dielectric_constant": 2.43, "static_dielectric_constant": 6.12, "mean_born_charges_e": {"B": 2.29, "Li": 1.07, "O": -1.66, "Si": 3.29}}, "run_times": ["r²SCAN+rVV10 relaxation, perturbation theory with a field and Allen–Feldman sums in our DFT code (100 atoms): 354 s on 16 vCPUs (AMD EPYC)."]}